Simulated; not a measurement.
{"material": "amorphous Mg₁O₀.₈₆N₀.₁ on monolayer WS₂", "family": "amorphous insulators on monolayer channels", "design": {"channel": "WS2", "host": "Mg", "guest": null, "share": 0.2, "nitrogen": 0.1}, "what": "one periodic stack of partly crystallised Mg₁O₀.₈₆N₀.₁ and monolayer WS₂, with two interfaces", "formula": "Mg76W12H8N8O68S24", "method": "A stack is periodic, with one perfect trigonal prismatic sheet of 12 formula units between the two faces of a film of the insulator. The film was melted and quenched alone by the learned potential PET-MAD, with every mass set to 25 u, and four hydrogens on each face, which extra anions balance (two H₂O in an oxide). Restraints kept it within 21 Å, the anions apart, and each hydrogen on an anion near its face. That potential, with D3's dispersion, laid the sheet on the film and set the stack's height. Then r²SCAN+rVV10 relaxed its atoms for up to about eight steps at Γ, and r²SCAN at one other k-point lined up the sheet and the film's middle by the potentials at their atoms. The insulator's edges are medians over 6 cells of the glass alone, which PET-MAD quenched and r²SCAN relaxed. They are from PBE0 with 1/ε∞ of exact exchange, in one snapshot of PET-MAD's zero-point and 300 K vibrations. The sheet is cut from the 2H crystal, as r²SCAN+rVV10 relaxes that. Its edges are the free sheet's in HSE06, each moved as spin–orbit coupling moves r²SCAN's. The code is our DFT code, but for the crystal, the spin–orbit shifts and the glass's ε∞, which are VASP's.", "check_against_measurements": {"summary": "This method failed its check, against 20 barriers for holes by photoemission on MoS₂ and WS₂ of one or more layers. A change of insulator was 1.31 eV off (root mean square), where 0.5 was allowed and predicting no change gives 1.28. The values were 1.0 eV off, and the worst, one each of TiO₂ and ZnO, 2.5 eV. Three changes of channel on silica were 0.95 eV off, against 0.57. Six conduction edges by internal photoemission were from 0.4 eV too low to 1.4 eV too high. These figures are from before hydrogen was tethered to the anions in the melt. The channel's gap, which the barrier for electrons subtracts, is unchecked, as are the density, the permittivity and the bonds.", "properties": {}}, "caveats": ["The barriers rest on the dipoles of the film's faces, which the potential and the assumed amount of hydrogen set, and the standard errors leave that out. The potential feels no long-range field, and nothing keeps a film unpolarised. So a stack's barriers are for the film's middle, between faces whose own can differ by 2 eV. An insulator that is grown on a sheet may meet it quite differently, and its screening of the sheet's gap isn't included.", "A stack has a gap if r²SCAN gives it over 0.3 eV at its one k-point. The others are averaged in, and the mean is unsound if they are the majority.", "By our own rule, a cell is partly crystallised if its cations' strongest Bragg peak is over half a perfect crystal's. Glassy ones have 0.15 to 0.4 of it, and some lie between.", "The hybrid's gaps of these glasses can miss those of real films by about 2 eV either way. Silica's is 9.9 eV against a measured 8.9 (Afanas'ev and Stesmans, 2000).", "The quick quench leaves defects in some films, such as molecules of water, or silicon with under four anions."], "this_stack": {"electron_barrier_ev": 1.929, "hole_barrier_ev": 0.164, "r2scan_gap_at_one_k_point_ev": 0.983}, "mean_of_all_stacks": {"electron_barrier_ev": 2.098, "hole_barrier_ev": -0.003, "percent_with_a_gap": 56.25}, "partly_crystallised": true, "strongest_bragg_peak_of_the_cations": 0.602, "closest_pair_across_without_hydrogen": {"atoms": "S–Mg", "angstrom": 2.89}, "hydrogens_on_no_anion": 0, "oxygens_with_two_or_more_hydrogens": 0, "quench_ps": 16.2, "structure_from_learned_potential": {"lattice_angstrom": [[10.97, 0.0, 0.0], [-5.485, 9.5, 0.0], [0.0, 0.0, 25.906]], "sites_fractional": [["W", 0.1384, 0.6541, 0.0591], ["S", 0.8043, 0.3197, 0.9988], ["S", 0.8025, 0.3191, 0.1199], ["W", 0.3041, 0.987, 0.0574], ["S", 0.9701, 0.65, 0.9996], ["S", 0.9702, 0.6537, 0.1185], ["W", 0.1364, 0.1545, 0.0583], ["S", 0.8004, 0.8192, 0.9992], ["S", 0.8041, 0.8198, 0.1196], ["W", 0.3038, 0.4854, 0.0599], ["S", 0.9692, 0.1536, 0.9987], ["S", 0.9708, 0.1531, 0.1198], ["W", 0.4704, 0.8207, 0.0592], ["S", 0.1374, 0.4856, 0.9994], ["S", 0.1381, 0.4883, 0.1194], ["W", 0.4704, 0.3196, 0.0589], ["S", 0.1353, 0.9863, 0.9977], ["S", 0.1338, 0.9846, 0.1158], ["W", 0.6364, 0.6527, 0.0598], ["S", 0.304, 0.3206, 0.9986], ["S", 0.3035, 0.3173, 0.1198], ["W", 0.8028, 0.9868, 0.0595], ["S", 0.4691, 0.6518, 1.0], ["S", 0.47, 0.6543, 0.1202], ["W", 0.6373, 0.153, 0.0588], ["S", 0.3042, 0.8194, 0.998], ["S", 0.3042, 0.8233, 0.1185], ["W", 0.8025, 0.4847, 0.0594], ["S", 0.4713, 0.1541, 0.9977], ["S", 0.4698, 0.1522, 0.1185], ["W", 0.9675, 0.8177, 0.0579], ["S", 0.6374, 0.4876, 0.9989], ["S", 0.6364, 0.486, 0.1197], ["W", 0.9696, 0.3195, 0.0599], ["S", 0.6369, 0.9862, 0.9986], ["S", 0.6363, 0.9868, 0.1196], ["O", 0.7809, 0.1318, 0.8549], ["Mg", 0.9874, 0.0176, 0.6456], ["O", 0.37, 0.5078, 0.7829], ["O", 0.4151, 0.2711, 0.2951], ["N", 0.7051, 0.4961, 0.6321], ["O", 0.5858, 0.9023, 0.6662], ["O", 0.0403, 0.6183, 0.6144], ["Mg", 0.2823, 0.1501, 0.4402], ["O", 0.9162, 0.4856, 0.4387], ["N", 0.1589, 0.0276, 0.6056], ["Mg", 0.0295, 0.4596, 0.8052], ["O", 0.7849, 0.3388, 0.5483], ["Mg", 0.7514, 0.7467, 0.8802], ["O", 0.6779, 0.5957, 0.831], ["O", 0.9691, 0.7321, 0.2387], ["O", 0.1768, 0.6666, 0.8118], ["Mg", 0.58, 0.6564, 0.7834], ["N", 0.2705, 0.4322, 0.255], ["Mg", 0.6135, 0.1484, 0.53], ["Mg", 0.8879, 0.3466, 0.3155], ["Mg", 0.9656, 0.0214, 0.4381], ["Mg", 0.7543, 0.725, 0.4796], ["Mg", 0.6775, 0.0142, 0.3311], ["Mg", 0.0189, 0.8118, 0.3656], ["Mg", 0.2243, 0.4982, 0.3221], ["O", 0.2776, 0.7505, 0.24], ["O", 0.9016, 0.8053, 0.4238], ["O", 0.8518, 0.8132, 0.6326], ["N", 0.8856, 0.1017, 0.5906], ["O", 0.2674, 0.6911, 0.3446], ["Mg", 0.8399, 0.6059, 0.7882], ["Mg", 0.179, 0.6199, 0.5625], ["Mg", 0.4265, 0.8865, 0.5745], ["Mg", 0.081, 0.5935, 0.3928], ["Mg", 0.0517, 0.8163, 0.4758], ["O", 0.2412, 0.9355, 0.8674], ["Mg", 0.7313, 0.789, 0.371], ["Mg", 0.7118, 0.1125, 0.6382], ["Mg", 0.727, 0.9122, 0.5599], ["N", 0.513, 0.0926, 0.6019], ["O", 0.1409, 0.1421, 0.8577], ["Mg", 0.951, 0.0611, 0.3315], ["O", 0.1843, 0.915, 0.3124], ["O", 0.6321, 0.566, 0.2512], ["Mg", 0.238, 0.3048, 0.8088], ["Mg", 0.0541, 0.929, 0.8566], ["Mg", 0.0215, 0.2989, 0.6203], ["Mg", 0.2873, 0.2569, 0.2395], ["O", 0.0516, 0.3959, 0.3661], ["N", 0.8932, 0.327, 0.6736], ["O", 0.0106, 0.8251, 0.7912], ["Mg", 0.4252, 0.7885, 0.2908], ["Mg", 0.8514, 0.441, 0.6137], ["Mg", 0.0411, 0.2712, 0.2556], ["O", 0.6221, 0.6872, 0.5493], ["O", 0.9704, 0.6312, 0.7234], ["O", 0.5449, 0.2483, 0.8636], ["O", 0.8452, 0.4243, 0.8049], ["Mg", 0.288, 0.0399, 0.5405], ["Mg", 0.4118, 0.711, 0.6624], ["O", 0.9435, 0.6103, 0.3385], ["Mg", 0.9562, 0.1349, 0.8462], ["Mg", 0.4769, 0.4796, 0.303], ["Mg", 0.0867, 0.6664, 0.28], ["O", 0.9009, 0.696, 0.5284], ["O", 0.061, 0.3037, 0.7888], ["O", 0.1489, 0.2853, 0.6711], ["O", 0.4526, 0.1653, 0.4917], ["Mg", 0.887, 0.293, 0.4207], ["Mg", 0.8008, 0.6527, 0.2931], ["O", 0.3753, 0.6798, 0.5877], ["O", 0.5928, 0.7793, 0.8886], ["O", 0.7134, 0.284, 0.3622], ["O", 0.7241, 0.1624, 0.4658], ["Mg", 0.3401, 0.6701, 0.7803], ["Mg", 0.2481, 0.1243, 0.3321], ["Mg", 0.2059, 0.4167, 0.4967], ["O", 0.9305, 0.7798, 0.9033], ["O", 0.6562, 0.5655, 0.3555], ["O", 0.3358, 0.355, 0.4587], ["O", 0.8585, 0.1573, 0.296], ["N", 0.0143, 0.4558, 0.2515], ["O", 0.6237, 0.1556, 0.7537], ["O", 0.2567, 0.0557, 0.2184], ["Mg", 0.4652, 0.5519, 0.5949], ["O", 0.8371, 0.9395, 0.498], ["O", 0.2978, 0.6199, 0.4727], ["O", 0.3898, 0.1171, 0.3843], ["O", 0.4861, 1.0, 0.3025], ["Mg", 0.3428, 0.1412, 0.8559], ["Mg", 0.2717, 0.2403, 0.6287], ["Mg", 0.7266, 0.8481, 0.6834], ["Mg", 0.0587, 0.5519, 0.6824], ["O", 0.4202, 0.245, 0.673], ["Mg", 0.4817, 0.3581, 0.5043], ["N", 0.2316, 0.8285, 0.537], ["Mg", 0.6667, 0.9357, 0.8401], ["Mg", 0.4847, 0.7106, 0.5065], ["O", 0.471, 0.9146, 0.4187], ["O", 0.7358, 0.7168, 0.7319], ["Mg", 0.5609, 0.4603, 0.6892], ["Mg", 0.5606, 0.3958, 0.8188], ["O", 0.4123, 0.3579, 0.574], ["Mg", 0.5301, 0.2005, 0.3248], ["O", 0.0312, 0.2635, 0.4628], ["Mg", 0.9082, 0.2523, 0.5244], ["O", 0.3622, 0.493, 0.3679], ["Mg", 0.8896, 0.8903, 0.7673], ["O", 0.1002, 0.1283, 0.2753], ["Mg", 0.0501, 0.9324, 0.2608], ["Mg", 0.5224, 0.9611, 0.733], ["O", 0.6541, 0.4922, 0.4651], ["O", 0.8056, 0.0063, 0.3899], ["Mg", 0.8202, 0.4931, 0.4995], ["Mg", 0.5496, 0.2972, 0.6113], ["O", 0.8446, 0.9243, 0.8358], ["Mg", 0.3055, 0.8073, 0.468], ["O", 0.6367, 0.416, 0.7473], ["O", 0.8963, 0.8562, 0.3172], ["Mg", 0.5472, 0.1299, 0.4282], ["Mg", 0.6759, 0.9608, 0.4529], ["Mg", 0.7743, 0.4937, 0.39], ["Mg", 0.0679, 0.7983, 0.5857], ["O", 0.5354, 0.8225, 0.78], ["Mg", 0.3232, 0.9072, 0.3666], ["Mg", 0.4667, 0.1968, 0.7423], ["Mg", 0.1779, 0.3269, 0.4028], ["O", 0.5895, 0.7201, 0.4387], ["Mg", 0.5154, 0.5121, 0.4152], ["O", 0.133, 0.027, 0.489], ["O", 0.5754, 0.8009, 0.3313], ["Mg", 0.0137, 0.0416, 0.543], ["Mg", 0.7617, 0.6569, 0.5835], ["Mg", 0.8402, 0.6608, 0.6813], ["Mg", 0.2855, 0.4526, 0.7117], ["O", 0.8981, 0.0175, 0.7123], ["Mg", 0.7703, 0.35, 0.7322], ["O", 0.248, 0.6144, 0.7097], ["Mg", 0.3383, 0.0374, 0.6529], ["Mg", 0.2159, 0.5556, 0.2154], ["O", 0.1601, 0.7975, 0.4178], ["Mg", 0.4337, 0.709, 0.3919], ["Mg", 0.3251, 0.9465, 0.2545], ["O", 0.3685, 0.2457, 0.7916], ["O", 0.098, 0.411, 0.5576], ["O", 0.4576, 0.5572, 0.6699], ["Mg", 0.1467, 0.7998, 0.7538], ["O", 0.5682, 0.9151, 0.523], ["Mg", 0.6963, 0.2352, 0.8325], ["O", 0.124, 0.1286, 0.3856], ["Mg", 0.9751, 0.2206, 0.7208], ["O", 0.3308, 0.9449, 0.7197], ["H", 0.9421, 0.446, 0.2242], ["H", 0.2516, 0.0401, 0.1817], ["H", 0.6228, 0.5644, 0.2145], ["H", 0.9524, 0.6999, 0.2034], ["H", 0.1855, 0.7294, 0.8399], ["H", 0.5172, 0.7373, 0.9128], ["H", 0.9545, 0.7198, 0.922], ["H", 0.2655, 0.9127, 0.9002]]}, "structure_after_r2scan": {"lattice_angstrom": [[10.97, 0.0, 0.0], [-5.485, 9.5, 0.0], [0.0, 0.0, 25.906]], "sites_fractional": [["W", 0.1047, 0.6229, 0.0536], ["S", 0.7715, 0.2897, 0.9922], ["S", 0.77, 0.2884, 0.1142], ["W", 0.271, 0.957, 0.0527], ["S", 0.9371, 0.621, 0.9936], ["S", 0.937, 0.6214, 0.114], ["W", 0.1041, 0.1235, 0.0534], ["S", 0.7701, 0.7889, 0.994], ["S", 0.7705, 0.7893, 0.1145], ["W", 0.2713, 0.4557, 0.054], ["S", 0.9371, 0.1232, 0.9928], ["S", 0.9375, 0.1231, 0.1144], ["W", 0.4379, 0.7902, 0.0533], ["S", 0.1047, 0.4558, 0.9932], ["S", 0.1055, 0.4571, 0.1145], ["W", 0.4377, 0.2897, 0.053], ["S", 0.1028, 0.9563, 0.993], ["S", 0.1019, 0.9548, 0.1128], ["W", 0.6035, 0.6221, 0.054], ["S", 0.2707, 0.2897, 0.9926], ["S", 0.2714, 0.2886, 0.1145], ["W", 0.7702, 0.9563, 0.0537], ["S", 0.4368, 0.6217, 0.9934], ["S", 0.4371, 0.6237, 0.1147], ["W", 0.605, 0.123, 0.0528], ["S", 0.2708, 0.7893, 0.9924], ["S", 0.2712, 0.7913, 0.1135], ["W", 0.77, 0.4545, 0.0536], ["S", 0.4381, 0.1236, 0.9919], ["S", 0.4392, 0.1233, 0.113], ["W", 0.9363, 0.788, 0.0535], ["S", 0.6045, 0.4564, 0.9925], ["S", 0.6036, 0.4549, 0.1142], ["W", 0.937, 0.2895, 0.0538], ["S", 0.6047, 0.9565, 0.9925], ["S", 0.6038, 0.9566, 0.1141], ["O", 0.7876, 0.1415, 0.8628], ["Mg", 0.9913, 0.0201, 0.6459], ["O", 0.3746, 0.5145, 0.785], ["O", 0.4217, 0.273, 0.2942], ["N", 0.711, 0.5002, 0.634], ["O", 0.5954, 0.9134, 0.6729], ["O", 0.0483, 0.6236, 0.616], ["Mg", 0.2912, 0.1575, 0.4411], ["O", 0.9234, 0.4901, 0.439], ["N", 0.1651, 0.0327, 0.6067], ["Mg", 0.0326, 0.466, 0.8084], ["O", 0.7948, 0.3447, 0.5497], ["Mg", 0.7623, 0.7594, 0.8803], ["O", 0.6816, 0.6056, 0.8338], ["O", 0.9786, 0.7386, 0.2383], ["O", 0.1818, 0.672, 0.8147], ["Mg", 0.5859, 0.6597, 0.7824], ["N", 0.2781, 0.4376, 0.2528], ["Mg", 0.6216, 0.1555, 0.531], ["Mg", 0.8961, 0.3563, 0.3161], ["Mg", 0.9741, 0.0274, 0.4388], ["Mg", 0.7634, 0.7314, 0.4801], ["Mg", 0.6863, 0.0224, 0.3314], ["Mg", 0.0263, 0.8165, 0.3663], ["Mg", 0.234, 0.5052, 0.3216], ["O", 0.2889, 0.7615, 0.2373], ["O", 0.9098, 0.811, 0.4241], ["O", 0.8507, 0.8176, 0.6337], ["N", 0.8916, 0.1077, 0.5921], ["O", 0.2749, 0.698, 0.3423], ["Mg", 0.8406, 0.613, 0.7873], ["Mg", 0.1872, 0.625, 0.564], ["Mg", 0.4321, 0.8926, 0.5737], ["Mg", 0.0876, 0.5975, 0.3929], ["Mg", 0.0602, 0.8223, 0.4762], ["O", 0.2525, 0.9519, 0.8729], ["Mg", 0.7396, 0.7952, 0.3712], ["Mg", 0.7173, 0.1168, 0.6387], ["Mg", 0.7352, 0.917, 0.5605], ["N", 0.5209, 0.0977, 0.6033], ["O", 0.1508, 0.1562, 0.8641], ["Mg", 0.9587, 0.068, 0.3324], ["O", 0.1917, 0.9201, 0.3118], ["O", 0.6432, 0.5675, 0.2509], ["Mg", 0.2457, 0.314, 0.8117], ["Mg", 0.0647, 0.9425, 0.8599], ["Mg", 0.0273, 0.3051, 0.6223], ["Mg", 0.2912, 0.2591, 0.2404], ["O", 0.061, 0.402, 0.3657], ["N", 0.8986, 0.3337, 0.6771], ["O", 0.0223, 0.8371, 0.7954], ["Mg", 0.4354, 0.7983, 0.2893], ["Mg", 0.8579, 0.4466, 0.6157], ["Mg", 0.0477, 0.2786, 0.2568], ["O", 0.6275, 0.6902, 0.5495], ["O", 0.9783, 0.6434, 0.7251], ["O", 0.5558, 0.2669, 0.8728], ["O", 0.8491, 0.4332, 0.8091], ["Mg", 0.2932, 0.0452, 0.5407], ["Mg", 0.422, 0.7237, 0.6648], ["O", 0.9512, 0.6149, 0.3384], ["Mg", 0.9644, 0.1482, 0.8499], ["Mg", 0.488, 0.4844, 0.3033], ["Mg", 0.0997, 0.6775, 0.2812], ["O", 0.9079, 0.7015, 0.5294], ["O", 0.0645, 0.3091, 0.793], ["O", 0.1591, 0.2979, 0.6734], ["O", 0.46, 0.1732, 0.4926], ["Mg", 0.8942, 0.2975, 0.4214], ["Mg", 0.8099, 0.6566, 0.294], ["O", 0.3841, 0.6895, 0.5907], ["O", 0.609, 0.7976, 0.8969], ["O", 0.7217, 0.2909, 0.3621], ["O", 0.7307, 0.1682, 0.4662], ["Mg", 0.3456, 0.6771, 0.7829], ["Mg", 0.2558, 0.1291, 0.3333], ["Mg", 0.2137, 0.4213, 0.4982], ["O", 0.939, 0.783, 0.9054], ["O", 0.6643, 0.5707, 0.3555], ["O", 0.3445, 0.3626, 0.459], ["O", 0.8666, 0.1654, 0.2963], ["N", 0.0234, 0.4646, 0.2511], ["O", 0.6232, 0.1629, 0.7629], ["O", 0.2564, 0.0583, 0.2153], ["Mg", 0.4721, 0.5604, 0.5971], ["O", 0.8452, 0.9456, 0.4986], ["O", 0.305, 0.6241, 0.4742], ["O", 0.3969, 0.1224, 0.3847], ["O", 0.4939, 0.008, 0.3017], ["Mg", 0.3532, 0.1571, 0.8632], ["Mg", 0.2769, 0.2457, 0.6303], ["Mg", 0.7359, 0.8573, 0.6865], ["Mg", 0.0648, 0.56, 0.6847], ["O", 0.4253, 0.2492, 0.6755], ["Mg", 0.49, 0.3668, 0.5056], ["N", 0.2382, 0.8343, 0.5366], ["Mg", 0.6755, 0.9462, 0.8437], ["Mg", 0.4938, 0.7165, 0.5061], ["O", 0.4776, 0.9187, 0.4184], ["O", 0.7511, 0.7306, 0.7358], ["Mg", 0.5644, 0.4599, 0.6903], ["Mg", 0.5711, 0.4045, 0.8216], ["O", 0.4193, 0.3654, 0.576], ["Mg", 0.5382, 0.2059, 0.3257], ["O", 0.0391, 0.2693, 0.4636], ["Mg", 0.9164, 0.2587, 0.5257], ["O", 0.3715, 0.4989, 0.3669], ["Mg", 0.9029, 0.9033, 0.7699], ["O", 0.1066, 0.134, 0.2757], ["Mg", 0.0552, 0.937, 0.2617], ["Mg", 0.5312, 0.9707, 0.7382], ["O", 0.6627, 0.4986, 0.4652], ["O", 0.8137, 0.0122, 0.3901], ["Mg", 0.8291, 0.4987, 0.5004], ["Mg", 0.5553, 0.3021, 0.6124], ["O", 0.8572, 0.9392, 0.8388], ["Mg", 0.3116, 0.8104, 0.468], ["O", 0.6489, 0.4342, 0.7501], ["O", 0.9041, 0.8611, 0.3174], ["Mg", 0.5527, 0.1337, 0.4296], ["Mg", 0.6854, 0.9674, 0.4537], ["Mg", 0.7802, 0.4984, 0.3914], ["Mg", 0.075, 0.8021, 0.5856], ["O", 0.5413, 0.8287, 0.7855], ["Mg", 0.3307, 0.9121, 0.3666], ["Mg", 0.4563, 0.187, 0.7454], ["Mg", 0.1867, 0.3344, 0.4034], ["O", 0.5982, 0.727, 0.4382], ["Mg", 0.5233, 0.5188, 0.4155], ["O", 0.1404, 0.0337, 0.4892], ["O", 0.5847, 0.8092, 0.3304], ["Mg", 0.0219, 0.0499, 0.5434], ["Mg", 0.7669, 0.6606, 0.5843], ["Mg", 0.8436, 0.6668, 0.6827], ["Mg", 0.2951, 0.4649, 0.7128], ["O", 0.9108, 0.0272, 0.7142], ["Mg", 0.7703, 0.3515, 0.7361], ["O", 0.2568, 0.6264, 0.7123], ["Mg", 0.3452, 0.0422, 0.6533], ["Mg", 0.2212, 0.5627, 0.2156], ["O", 0.1674, 0.8016, 0.4174], ["Mg", 0.4448, 0.7186, 0.3906], ["Mg", 0.3324, 0.9567, 0.2539], ["O", 0.3776, 0.2529, 0.797], ["O", 0.1073, 0.4158, 0.5594], ["O", 0.4704, 0.5698, 0.6731], ["Mg", 0.153, 0.809, 0.7556], ["O", 0.5765, 0.9203, 0.5235], ["Mg", 0.7023, 0.2447, 0.839], ["O", 0.132, 0.1357, 0.3859], ["Mg", 0.9848, 0.2294, 0.7228], ["O", 0.3398, 0.9603, 0.7236], ["H", 0.9467, 0.4579, 0.2266], ["H", 0.245, 0.0372, 0.179], ["H", 0.6302, 0.576, 0.2149], ["H", 0.9578, 0.7022, 0.2037], ["H", 0.1888, 0.733, 0.8431], ["H", 0.5143, 0.7225, 0.9015], ["H", 0.9523, 0.7034, 0.9018], ["H", 0.2761, 0.9216, 0.9042]]}, "definitions": "The barrier for holes is the channel's valence edge less the insulator's, and that for electrons is the insulator's conduction edge less the channel's. By our own rule, the glass's valence edge passes over one filled level for every 20 anions, which in oxides usually puts it 0.2 to 0.7 eV under the highest, and with nitrogen can put it further. Its conduction edge passes over up to as many empty levels that are spread over fewer than ten atoms.", "run_times": ["r²SCAN and HSE06 on the channel in our DFT code, 2 runs (3 to 12 atoms): 22 to 28 s each on 16 vCPUs (AMD EPYC, Intel Xeon).", "melt, quench and vibrations of the glass with PET-MAD, 6 runs (133 atoms): 2,557 to 3,021 s each on 4 vCPUs (AMD EPYC).", "r²SCAN relaxation of the glass in our DFT code, 6 runs (133 atoms): 213 to 528 s each on 16 vCPUs (AMD EPYC).", "levels of the glass in our DFT code, once with HSE06 and twice with dielectric-dependent PBE0, 6 runs (133 atoms): 305 to 602 s each on 16 vCPUs (AMD EPYC).", "melt and quench of the film with PET-MAD, 16 runs (160 atoms): 2,472 to 3,070 s each on 4 vCPUs (AMD EPYC).", "relaxation of the sheet on the film with PET-MAD and D3, 16 runs (196 atoms): 416 to 879 s each on 4 vCPUs (AMD EPYC).", "r²SCAN+rVV10 relaxation of the stack in our DFT code, 16 runs (196 atoms): 78 to 167 s each on 16 vCPUs (AMD EPYC, Intel Xeon)."]}